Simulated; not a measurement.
{"formula": "Ba8RhPdAg2", "space_group": "P2/m", "property": "orbital make-up of the electronic states", "method": {"name": "r²SCAN, with Löwdin's projections of the states", "program": "our DFT code", "known_error": "In our tests on 61 crystals, our DFT code and VASP agreed within 0.05 eV on a centre and 1 point on a share nine times in ten, but another choice of orbitals often changes a share by 10 to 60% of itself, and typically moves a centre by 0.1 eV, or by 0.3 for an early metal's d and 0.7 for a metal's p."}, "notes": ["Our DFT code projects the states on free atoms' orbitals, made orthogonal by Löwdin's method, and our own script averages over energy, so counts and shares are approximate.", "A shell's centre is the mean energy of the middle 80% of its filled states, over all its element's atoms, and its marks are the means around their 10% and 90% points. Its count includes its share of the bonds, so a formally empty shell has one too.", "Energies are from the Fermi level, and states are counted down to −12 eV, or −17 for Ba 5p. A shell may have gaps between its marks, so its centre is a mean and needn't be a level. Weight in a distant band can pull a mark far out, and the centre too.", "Densities of states are of both spins, and are converged to about 5%, except beside narrow peaks and in dips. Those at the Fermi level are averaged over about 0.1 eV, so beside a steep edge they take in its tail.", "The rest of the states lies in shells that aren't named, such as most elements' outer s, or in no orbital, as between the atoms. Most metals' empty p shells aren't projected on, so their neighbours' counts and shares take in part of that weight.", "The empty d shell of Ba is projected on for the shares, and not for the counts.", "The d shell of Ba is wide enough to take in part of the neighbours' states, so its weight at the Fermi level can be too high.", "These states are calculated without spin–orbit coupling, which would split Ba 5p."], "values": {"filled_shells": {"Ba 5p": {"electrons_per_atom": 6.0, "centre_eV": -14.42, "lower_mark_eV": -14.7, "upper_mark_eV": -14.2}, "Rh 4d": {"electrons_per_atom": 9.1, "centre_eV": -1.84, "lower_mark_eV": -2.0, "upper_mark_eV": -1.6}, "Pd 4d": {"electrons_per_atom": 9.7, "centre_eV": -2.92, "lower_mark_eV": -3.1, "upper_mark_eV": -2.8}, "Ag 4d": {"electrons_per_atom": 9.9, "centre_eV": -5.19, "lower_mark_eV": -5.3, "upper_mark_eV": -5.1}}, "states_at_the_fermi_level_per_eV_per_atom": 0.47, "mean_states_per_eV_per_atom_in_ranges_from_the_fermi_level": {"−1.5 to 0 eV": 0.52, "−0.3 to 0 eV": 0.37, "0 to 0.3 eV": 0.65, "0 to 1.5 eV": 1.43}, "shares_at_the_fermi_level_percent": {"Ba 5d": 68, "Rh 4d": 2, "Pd 4d": 1, "the rest": 30}, "states_at_the_fermi_level_per_eV_per_atom_of_its_element": {"Ba 5d": 0.48, "Rh 4d": 0.094, "Pd 4d": 0.035, "Ag 4d": 0.011}}, "structure": {"cell": {"a": 7.685, "b": 9.466, "c": 7.79, "beta": 90.43}, "sites": [["Ba", "2m", 0.2585, 0, 0.2979], ["Ba", "2n", 0.2696, 0.5, 0.3078], ["Ba", "4o", 0.2081, 0.2418, 0.8268], ["Rh", "1a", 0, 0, 0], ["Pd", "1b", 0, 0.5, 0], ["Ag", "2l", 0.5, 0.2455, 0.5]], "relaxed_in": "r²SCAN", "starting_structure": "a calculated one from the Alexandria database"}, "ground_state": {"method": "r²SCAN", "program": "our DFT code", "energy_above_hull_meV_per_atom": 27, "magnetic_order": "none"}, "notes_on_the_results": {"notes": ["Within 1.5 eV of the Fermi level the density of states, per eV and atom and averaged over about 0.1 eV, is highest (2.17) at +0.95 eV. Within 1.5 eV of the Fermi level it is lowest (0.044) at −1.25 eV."]}, "run_times": {"this_property": ["Our DFT code, r²SCAN single point with density of states, 2 runs (12 atoms, 100 k-points, 567-point k-mesh for the density of states): 82 to 84 s each on 16 vCPUs (AMD EPYC).", "Of these, the runs added for the analysis of the shells (methods run: r²SCAN) used 22 vCPU-minutes.", "Of these, the runs added for the analysis of the Fermi level (methods run: r²SCAN) used 22 vCPU-minutes.", "A calculation may also rest on runs that weren't added for it."]}}